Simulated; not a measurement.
{"formula": "Al2(PO4)(OH)3", "space_group": "C2/m", "property": "Bader charges", "method": {"name": "r²SCAN, with Bader's analysis of the density", "program": "our DFT code", "known_error": "In our tests on over 100 crystals, our DFT code's and VASP's mean charges of an element differed by 0.01 e in the median, and by about 0.3 e at most, in perchlorates, where our DFT code's match a calculation with all the electrons."}, "notes": ["Sites are numbered by element in the order of the structure's list, and are given only where an element's atoms differ by 0.05 e or more.", "A Bader charge is not an oxidation state: in a salt it's usually smaller, and in an alloy it also counts how the atoms share the space.", "Our own script averages the atoms' charges, and gives any maximum of the density on a bond between two like atoms of a non-metal or metalloid to those atoms.", "The remaining notes are on the crystal's structure and ground state.", "The gap in r²SCAN is typically 20 to 30% too narrow, by our tests."], "values": {"mean_charges_e": {"Al": 2.61, "H": 0.63, "P": 3.93, "O": -1.58}, "charges_of_unlike_sites_e": {"O1": -1.5, "O2": -1.63, "O3": -1.65, "O4": -1.63, "O5": -1.5}, "mean_basin_volumes_Å3": {"Al": 3.3, "H": 1.7, "P": 2.7, "O": 15.6}}, "structure": {"cell": {"a": 13.173, "b": 8.016, "c": 5.071, "beta": 112.35}, "sites": [["Al", "4g", 0, 0.1989, 0], ["Al", "4i", 0.1868, 0, 0.9735], ["H", "4i", 0.1309, 0, 0.3977], ["H", "8j", 0.1037, 0.2497, 0.6786], ["P", "4i", 0.3508, 0, 0.6226], ["O", "4i", 0.0864, 0, 0.1949], ["O", "4i", 0.2549, 0, 0.7244], ["O", "4i", 0.3028, 0, 0.2943], ["O", "8j", 0.0801, 0.3423, 0.2855], ["O", "8j", 0.105, 0.1813, 0.8367]], "relaxed_in": "r²SCAN", "starting_structure": "a calculated one from the Materials Project"}, "ground_state": {"method": "r²SCAN", "program": "our DFT code", "energy_above_hull_meV_per_atom": 0, "magnetic_order": "none"}, "run_times": {"this_property": ["Our DFT code, r²SCAN single point with Bader charges (26 atoms, 189 k-points): 18 s on 16 vCPUs (AMD EPYC)."]}}